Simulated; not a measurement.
{"formula": "C10H10F3NO7", "space_group": "P-1", "property": "electric field gradients and quadrupole couplings", "method": {"name": "r²SCAN+rVV10", "program": "dft", "known_error": "In our tests on 74 crystals, 83 quadrupole couplings of various elements lay typically 10% from the measured ones, and within 25% four times in five, though small ones can be far off."}, "notes": ["The gradients are for atoms at rest. Vzz is the tensor's principal value of largest size. A coupling is the size of eQVzz/h, for the isotope's tabulated quadrupole moment Q (Stone, IAEA, INDC(NDS)-0833, 2021). A site's number counts its element's sites in the structure's order.", "Our tests had no ²H, and no ¹⁴N in a molecule. Where water or a CH₃, NH₃ or NH₄ group turns, a measured coupling is an average, and can be far smaller.", "The remaining notes are on the crystal's structure and ground state.", "In a crystal of molecules, the gap in r²SCAN+rVV10 was typically 35 to 45% narrower than by G₀W₀ in our tests."], "caution": "Some of these results are doubtful; see the notes after them.", "structure": {"cell": {"a": 5.011, "b": 7.076, "c": 16.242, "alpha": 99.56, "beta": 96.36, "gamma": 96.09}, "sites": [["C", "2i", 0.0521, 0.2461, 0.1352], ["C", "2i", 0.1167, 0.5572, 0.6174], ["C", "2i", 0.1452, 0.4343, 0.6854], ["C", "2i", 0.1702, 0.551, 0.7735], ["C", "2i", 0.3584, 0.1226, 0.6885], ["C", "2i", 0.3735, 0.3216, 0.57], ["C", "2i", 0.3824, 0.3241, 0.6647], ["C", "2i", 0.405, 0.8073, 0.1707], ["C", "2i", 0.4217, 0.9934, 0.3432], ["C", "2i", 0.4219, 0.7694, 0.0753], ["H", "2i", 0.0364, 0.338, 0.088], ["H", "2i", -0.0437, 0.3348, 0.6756], ["H", "2i", 0.1154, 0.8704, 0.8787], ["H", "2i", 0.246, 0.1917, 0.1389], ["H", "2i", 0.1646, 0.0406, 0.6582], ["H", "2i", 0.1834, 0.1474, 0.803], ["H", "2i", 0.2409, 0.1985, 0.5317], ["H", "2i", 0.2584, 0.2195, 0.3339], ["H", "2i", 0.4318, 0.5905, 0.301], ["H", "2i", 0.4307, 0.6687, 0.4523], ["O", "2i", -0.0129, 0.6917, 0.6142], ["O", "2i", 0.0467, 0.3589, 0.2174], ["O", "2i", 0.1816, 0.7898, 0.1948], ["O", "2i", 0.2571, 0.4956, 0.5561], ["O", "2i", 0.2816, 0.9448, 0.3944], ["O", "2i", 0.3585, 0.5591, 0.8278], ["O", "2i", 0.409, 0.1538, 0.3118], ["N", "2i", 0.3616, 0.1359, 0.7791], ["F", "2i", 0.2883, 0.598, 0.0394], ["F", "2i", 0.3048, 0.9045, 0.0403], ["F", "2i", 0.3227, 0.2235, 0.9424]], "relaxed_in": "r²SCAN+rVV10", "starting_structure": "a measured one from the Crystallography Open Database"}, "values": {"sites": {"C1": {"Vzz_1e21_V_per_m2": 5.29, "asymmetry": 0.1}, "C2": {"Vzz_1e21_V_per_m2": 3.53, "asymmetry": 0.87}, "C3": {"Vzz_1e21_V_per_m2": -0.87, "asymmetry": 0.62}, "C4": {"Vzz_1e21_V_per_m2": 3.22, "asymmetry": 0.9}, "C5": {"Vzz_1e21_V_per_m2": 2.86, "asymmetry": 0.57}, "C6": {"Vzz_1e21_V_per_m2": 5.23, "asymmetry": 0.29}, "C7": {"Vzz_1e21_V_per_m2": -1.12, "asymmetry": 0.32}, "C8": {"Vzz_1e21_V_per_m2": 3.07, "asymmetry": 0.18}, "C9": {"Vzz_1e21_V_per_m2": 3.71, "asymmetry": 0.78}, "C10": {"Vzz_1e21_V_per_m2": -3.8, "asymmetry": 0.06}, "H1": {"Vzz_1e21_V_per_m2": 2.77, "asymmetry": 0.1, "isotope": "2H", "quadrupole_coupling_size_MHz": 0.192, "highest_NQR_line_MHz": 0.148}, "H2": {"Vzz_1e21_V_per_m2": 2.55, "asymmetry": 0.04, "isotope": "2H", "quadrupole_coupling_size_MHz": 0.176, "highest_NQR_line_MHz": 0.134}, "H3": {"Vzz_1e21_V_per_m2": 2.8, "asymmetry": 0.09, "isotope": "2H", "quadrupole_coupling_size_MHz": 0.194, "highest_NQR_line_MHz": 0.15}, "H4": {"Vzz_1e21_V_per_m2": 2.85, "asymmetry": 0.09, "isotope": "2H", "quadrupole_coupling_size_MHz": 0.197, "highest_NQR_line_MHz": 0.152}, "H5": {"Vzz_1e21_V_per_m2": 2.48, "asymmetry": 0.06, "isotope": "2H", "quadrupole_coupling_size_MHz": 0.171, "highest_NQR_line_MHz": 0.131}, "H6": {"Vzz_1e21_V_per_m2": 3.16, "asymmetry": 0.19, "isotope": "2H", "quadrupole_coupling_size_MHz": 0.218, "highest_NQR_line_MHz": 0.174}, "H7": {"Vzz_1e21_V_per_m2": 2.61, "asymmetry": 0.07, "isotope": "2H", "quadrupole_coupling_size_MHz": 0.181, "highest_NQR_line_MHz": 0.139}, "H8": {"Vzz_1e21_V_per_m2": 2.82, "asymmetry": 0.12, "isotope": "2H", "quadrupole_coupling_size_MHz": 0.195, "highest_NQR_line_MHz": 0.152}, "H9": {"Vzz_1e21_V_per_m2": 2.61, "asymmetry": 0.02, "isotope": "2H", "quadrupole_coupling_size_MHz": 0.18, "highest_NQR_line_MHz": 0.136}, "H10": {"Vzz_1e21_V_per_m2": 2.79, "asymmetry": 0.05, "isotope": "2H", "quadrupole_coupling_size_MHz": 0.192, "highest_NQR_line_MHz": 0.147}, "O1": {"Vzz_1e21_V_per_m2": -13.7, "asymmetry": 0.25, "isotope": "17O", "quadrupole_coupling_size_MHz": 8.48, "highest_NQR_line_MHz": 2.51}, "O2": {"Vzz_1e21_V_per_m2": 15.3, "asymmetry": 0.36, "isotope": "17O", "quadrupole_coupling_size_MHz": 9.44, "highest_NQR_line_MHz": 2.76}, "O3": {"Vzz_1e21_V_per_m2": -14.0, "asymmetry": 0.36, "isotope": "17O", "quadrupole_coupling_size_MHz": 8.7, "highest_NQR_line_MHz": 2.55}, "O4": {"Vzz_1e21_V_per_m2": 14.3, "asymmetry": 0.44, "isotope": "17O", "quadrupole_coupling_size_MHz": 8.87, "highest_NQR_line_MHz": 2.57}, "O5": {"Vzz_1e21_V_per_m2": -14.9, "asymmetry": 0.05, "isotope": "17O", "quadrupole_coupling_size_MHz": 9.2, "highest_NQR_line_MHz": 2.76}, "O6": {"Vzz_1e21_V_per_m2": -14.6, "asymmetry": 0.03, "isotope": "17O", "quadrupole_coupling_size_MHz": 9.04, "highest_NQR_line_MHz": 2.71}, "O7": {"Vzz_1e21_V_per_m2": 12.9, "asymmetry": 0.33, "isotope": "17O", "quadrupole_coupling_size_MHz": 7.99, "highest_NQR_line_MHz": 2.35}, "N": {"Vzz_1e21_V_per_m2": -7.23, "asymmetry": 0.41, "Vzz_axis": "along b", "isotope": "14N", "quadrupole_coupling_size_MHz": 3.57, "highest_NQR_line_MHz": 3.04}, "F1": {"Vzz_1e21_V_per_m2": 27.8, "asymmetry": 0.02}, "F2": {"Vzz_1e21_V_per_m2": 27.4, "asymmetry": 0.02}, "F3": {"Vzz_1e21_V_per_m2": 27.3, "asymmetry": 0.01}}}, "ground_state": {"method": "r²SCAN+rVV10", "program": "dft", "energy_above_hull_meV_per_atom": 225, "magnetic_order": "none"}, "notes_on_the_results": {"notes": ["By Löwdin's projections, N's p orbital along the axis of Vzz holds 1.58 electrons, and the two across it 1.24 each on average. These counts move charge from anions to cations, so they compare only between sites with like neighbours, and to about 0.03 electron. In our tests such counts followed large changes of a gradient, but not always those of about 10%.", "Where the asymmetry is near 1, Vzz's sign and axis say little.", "The remaining notes are on the crystal's structure and ground state.", "Its volume ends 10% smaller than in the measured structure from which it began. The calculation leaves out thermal and zero-point expansion."]}, "run_times": {"this_property": ["r²SCAN+rVV10 single point with electric field gradients (62 atoms, 80 k-points): 40 s on 16 vCPUs (Intel Xeon).", "r²SCAN+rVV10 single point (62 atoms, 80 k-points): 57 s on 16 vCPUs (Intel Xeon).", "Together these used 26 vCPU-minutes."]}}